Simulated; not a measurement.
{"formula": "BaMn(PO4)2", "space_group": "P-3", "property": "magnetic ordering temperature, exchange couplings and magnons", "method": {"name": "r²SCAN+U (U = 1.7 eV on Mn) fit to collinear orders' energies, with a classical Monte Carlo", "program": "The DFT code and UppASD 6.0.2", "known_error": "On oxides and fluorides with a U it was mostly too low, and came within a quarter of the measured ordering temperature for 7 of 9 in our first test but only 1 of 11 in a second, where it gave 0.1 to 2 times the measured one, and it was far too high for a ferromagnetic iodide."}, "notes": ["These values belong to the calculated collinear order, which may well not be the real one, and another order would have others.", "The couplings are from the energies of collinear orders, with the relaxed crystal held. 6 runs were made, in cells of up to 24 atoms. The k-meshes have 32 to 45 points.", "They are fitted to E = −Σ J e·e over pairs of unit vectors, so a positive J favours parallel spins. There are 3 couplings, out to 9.0 Å, which take in those of longer bonds. The fit has no separate term for 2 bonds within that reach, the shortest at 8.31 Å, so their couplings are either missing or taken in by others. They have as many terms as there are energies, so nothing tests the fit.", "The model leaves out anisotropy, which can hold a collinear order against a small gain.", "The Curie–Weiss temperature is much rougher than an ordering temperature, and can have the wrong sign where couplings compete.", "A coupling's neighbours are the number of such pairs that an atom of its first site has, on average.", "With the same couplings, quantum spins S would have mean-field and Curie–Weiss temperatures (S + 1)/S times as large as these classical ones.", "With a U the couplings and magnons may still be too strong. Classical spins order too low, which can hide that in the temperature.", "The remaining notes are on the crystal's structure and ground state.", "In our tests on oxides, the gap in r²SCAN with a U missed measured ones by 0.5 eV on average, and was about as often too wide as too narrow.", "r²SCAN+U can choose the wrong magnetic order, or give one to a crystal that really has none."], "caution": "Some of these results are doubtful; see the notes after them.", "structure": {"cell": {"a": 4.796, "c": 7.639}, "sites": [["Ba", "1a", 0, 0, 0], ["Mn", "1b", 0, 0, 0.5], ["P", "2d", "1/3", "2/3", 0.29], ["O", "2d", "1/3", "2/3", 0.0912], ["O", "6g", 0.0548, 0.3375, 0.3515]], "relaxed_in": "r²SCAN+U (U = 1.7 eV on Mn)", "starting_structure": "a calculated one from the Alexandria database"}, "values": {"curie_temperature_K": null, "mean_field_temperature_K": null, "curie_weiss_temperature_K": 3.9, "model_keeps_the_order": false, "magnon_bandwidth_meV": null, "mean_spins_with_what_they_induce_μB": {"Mn": 3.0}, "chief_couplings": [{"pair": "Mn–Mn", "distance_Å": 4.8, "neighbours": 6, "J_meV": 0.17}, {"pair": "Mn–Mn", "distance_Å": 7.64, "neighbours": 2, "J_meV": -0.01}, {"pair": "Mn–Mn", "distance_Å": 9.02, "neighbours": 6, "J_meV": 0.0}]}, "ground_state": {"method": "r²SCAN+U", "program": "dft", "energy_above_hull_meV_per_atom": 0, "magnetic_order": "ferromagnetic", "kind_of_order_is_decided_in_this_method": false}, "notes_on_the_results": {"notes": ["All of one atom's couplings add up to: Mn +1.00 meV.", "Cooled in UppASD, the model ends in another collinear order, 0.02 meV per spin below this order. That gain is 4.7% of the cooled state's energy. In that state the Mn–Mn pairs at 7.64 Å that are parallel in this order have a mean cosine of −1.00, and the Mn–Mn pairs at 9.02 Å that are parallel in this order have a mean cosine of −1.00.", "In a classical Monte Carlo (UppASD) the cooled state orders at 2.5 K, against 4.0 K in mean field. Since that state isn't the collinear order that was calculated, neither of its temperatures is given as a value.", "The remaining notes are on the crystal's structure and ground state.", "The magnetic order is undecided, since the lowest states are too close to rank with confidence.", "The gap depends on the order: in r²SCAN+U and on the same k-points, another state, with opposed spins and no net moment, has a gap that is 0.06 eV wider."]}, "run_times": {"this_property": ["r²SCAN+U single point, 4 runs (24 atoms, spin-polarised): from 9 s (32 k-points) to 13 s (45 k-points) on 16 vCPUs (AMD EPYC), summing to 46 s.", "r²SCAN+U single point, 2 runs (24 atoms, 36 k-points, spin-polarised): 15 to 19 s each on 4 vCPUs (AMD EPYC).", "UppASD, classical Heisenberg Monte Carlo temperature scan with the model's ground state (1 spin and 7 couplings per cell, supercells of some thousands of spins): 52 s on 16 vCPUs (AMD EPYC).", "Together these used 28 vCPU-minutes."]}}